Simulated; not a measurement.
{"formula": "Ta4Fe5Zn", "space_group": "P4/mmm", "property": "electric field gradients and quadrupole couplings", "method": {"name": "r²SCAN", "program": "dft", "known_error": "In our tests on 74 crystals, none a known magnet or with a U, 83 quadrupole couplings lay typically 10% from the measured ones, but small ones can be far off, and in four salts with nearly degenerate d orbitals Fe's Mössbauer splittings were mostly 1.6 to 3 times too large."}, "notes": ["The gradients are for atoms at rest. Vzz is the tensor's principal value of largest size. A coupling is the size of eQVzz/h, for the isotope's tabulated quadrupole moment Q (Stone, IAEA, INDC(NDS)-0833, 2021). A site's number counts its element's sites in the structure's order.", "Spin–orbit coupling is left out, which can move the gradients at and beside Ta. In our tests it moved some heavy elements' by next to nothing, and Bi's in Bi₂Se₃ by over half.", "The gradients are those of the magnetic state, whose order, uneven filling of the orbitals or slight distortion can give a site a gradient or an asymmetry that the structure's symmetry forbids. Where it makes a site's atoms differ, the largest is given. An NQR line leaves out the hyperfine field of that order, which would split it.", "The remaining notes are on the crystal's structure and ground state.", "r²SCAN puts the magnetic metals Cr, Fe and Co too low in energy beside many of their compounds, so one that has been made can seem unstable, most of all where that element is among its competing phases.", "r²SCAN can give a metal moments that are too large, or that the real one lacks, and can choose the wrong order."], "caution": "The crystal's structure or ground state is in some doubt; see the notes after the results.", "structure": {"cell": {"a": 3.065, "c": 14.824}, "sites": [["Ta", "2g", 0, 0, 0.1036], ["Ta", "2g", 0, 0, 0.3116], ["Fe", "1c", 0.5, 0.5, 0], ["Fe", "2h", 0.5, 0.5, 0.2066], ["Fe", "2h", 0.5, 0.5, 0.406], ["Zn", "1b", 0, 0, 0.5]], "relaxed_in": "r²SCAN", "starting_structure": "a guess, made by putting other elements into a known structure and scaling its cell"}, "values": {"sites": {"Ta1": {"Vzz_1e21_V_per_m2": 0.81, "asymmetry": 0.0, "isotope": "181Ta", "quadrupole_coupling_size_MHz": 62.1, "highest_NQR_line_MHz": 13.3}, "Ta2": {"Vzz_1e21_V_per_m2": 10.3, "asymmetry": 0.0, "isotope": "181Ta", "quadrupole_coupling_size_MHz": 792, "highest_NQR_line_MHz": 170}, "Fe1": {"Vzz_1e21_V_per_m2": -0.39, "asymmetry": 0.0}, "Fe2": {"Vzz_1e21_V_per_m2": -1.4, "asymmetry": 0.0}, "Fe3": {"Vzz_1e21_V_per_m2": -0.05, "asymmetry": 0.0}, "Zn": {"Vzz_1e21_V_per_m2": -1.72, "asymmetry": 0.0, "Vzz_axis": "along c (towards a neighbouring Ta)", "isotope": "67Zn", "quadrupole_coupling_size_MHz": 5.08, "highest_NQR_line_MHz": 1.52}}}, "ground_state": {"method": "r²SCAN", "program": "dft", "energy_above_hull_meV_per_atom": 86, "magnetic_order": "antiferromagnetic"}, "notes_on_the_results": {"notes": ["At Ta1, Ta2, Fe1, Fe2 and Fe3, a coarser mesh of k-points may change the gradient by up to a quarter, or by 0.04 × 10²¹ V/m² where it is small.", "The remaining notes are on the crystal's structure and ground state.", "Against the structure on which the magnetic orders were first compared, the lowest one's relaxation strains the crystal by up to 1.1% and shifts atoms by up to 0.12 Å."]}, "run_times": {"this_property": ["r²SCAN single point with electric field gradients, 2 runs (20 atoms, spin-polarised): 86 s (324 k-points) and 2.1 min (900 k-points) on 16 vCPUs (AMD EPYC)."]}}